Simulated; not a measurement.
{"formula": "BaAlPbH", "space_group": "P3m1", "property": "band gap under pressure", "method": {"name": "r²SCAN+rVV10, from cells of slightly less and more volume with the shape and atoms relaxed, at 0 K", "program": "dft", "known_error": "In our tests of r²SCAN on nine mostly stiff crystals without moments, the gap's dE/d ln V was on average 1.0 eV from the measured one and its dE/dP 7 meV per GPa, though a soft crystal's error per GPa can be many times that."}, "notes": ["The remaining notes are on the crystal's structure and ground state.", "The ground state's two gaps alone don't show whether spin–orbit coupling has inverted the bands.", "Without spin–orbit coupling, the gap in r²SCAN+rVV10 of a compound of Pb, Bi or Po can be far wider than the real one, as it is in PbTe and Bi₂Te₃.", "With spin–orbit coupling a gap in r²SCAN+rVV10 is usually too narrow, unless the bands are inverted, so it needn't be nearer the real one than the gap without."], "caution": "Some of these results are doubtful; see the notes after them.", "structure": {"cell": {"a": 4.639, "c": 5.322}, "sites": [["Ba", "1a", 0, 0, 0], ["Al", "1b", "1/3", "2/3", 0.4257], ["Pb", "1c", "2/3", "1/3", 0.5536], ["H", "1b", "1/3", "2/3", 0.1036]], "relaxed_in": "r²SCAN+rVV10", "starting_structure": "a calculated one, made by putting other elements into a structure from the Materials Project or the Crystallography Open Database and relaxing it with the learned potential PET-OMat"}, "values": {"gap_slope_with_pressure_meV_per_GPa": 110, "gap_slope_with_log_volume_eV": -4.32, "least_direct_gap_slope_with_log_volume_eV": -4.32, "hydrostatic_bulk_modulus_GPa": 39.1}, "ground_state": {"method": "r²SCAN+rVV10", "program": "dft", "energy_above_hull_meV_per_atom": 0, "band_gap_eV": 0.69, "band_gap_with_spin_orbit_eV": 0.32, "magnetic_order": "none"}, "notes_on_the_results": {"notes": ["With 2% less and more volume (steps of 0.02 in ln V), and the shape and atoms relaxed, the pressure changes by +0.82 and −0.75 GPa, which is a bulk modulus of 39.1 GPa. Each 1% of volume changes a by 0.23% and c by 0.54%.", "The r²SCAN+rVV10 gap changes by +87 meV when squeezed and by −86 meV when stretched, so dE/d ln V is −4.32 eV and dE/dP is 110.4 meV per GPa.", "The gap stays direct, so the least direct gap has nearly the same slope.", "Spin–orbit coupling more than halves the gap in r²SCAN+rVV10, so these values, which leave it out, may be far off."]}, "run_times": {"this_property": ["r²SCAN+rVV10 relaxation in a fixed cell, 5 runs (4 atoms, 448 k-points): from 15 s (2 steps) to 24 s (4 steps) on 4 vCPUs (Intel Xeon), summing to 93 s.", "r²SCAN+rVV10 single point with band energies, 3 runs (4 atoms, 288 k-points, bands at 55 k-points): 12 to 13 s each on 4 vCPUs (Intel Xeon), summing to 37 s.", "Together these used 8.7 vCPU-minutes."]}}